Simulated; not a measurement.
{"formula": "Li2Te2O5", "space_group": "Pccn", "property": "refractive index and optical absorption", "method": {"name": "r²SCAN by independent particles, moved to HSE06's gap, without excitons, local fields, phonons or spin–orbit coupling", "program": "dft", "known_error": "In our tests on 54 crystals with direct gaps over 1.2 eV, it missed the refractive index measured below the gap by 3% on average, while Abbe numbers were about a quarter too high, and absorption near the edge was often only half the measured."}, "notes": ["Local fields, which are strong in a molecule or a molecular ion, would lower the index most along its bonds, and can halve the birefringence. If p, d or f levels of Te form a band edge, spin–orbit coupling mixes them, which can brighten a weak or forbidden transition, though not one that parity forbids, and can shrink the spread between polarisations.", "Coordinates of k are in the reciprocal axes of the conventional cell.", "The remaining notes are on the crystal's structure and ground state.", "The gap in r²SCAN is typically 20 to 30% too narrow, by our tests."], "structure": {"cell": {"a": 8.33, "b": 24.13, "c": 5.164}, "sites": [["Li", "8e", 0.1531, 0.0814, 0.1385], ["Li", "8e", 0.1615, 0.1682, 0.8231], ["Te", "8e", 0.0596, 0.6945, 0.1688], ["Te", "8e", 0.069, 0.5563, 0.8569], ["O", "8e", 0.006, 0.5341, 0.1946], ["O", "8e", 0.0321, 0.2217, 0.6369], ["O", "8e", 0.1204, 0.1607, 0.1929], ["O", "8e", 0.1269, 0.0824, 0.7637], ["O", "8e", 0.1436, 0.6284, 0.9932]], "relaxed_in": "r²SCAN", "starting_structure": "a measured one from the Crystallography Open Database"}, "values": {"refractive_index_at_long_wavelengths": 1.92, "electronic_permittivity": 3.7, "refractive_index_at_589_nm": 1.98, "refractive_index_at_589_nm_by_polarisation": {"along a": 1.88, "along b": 2.09, "along c": 1.95}, "birefringence_at_long_wavelengths": 0.184, "birefringence_at_589_nm": 0.209, "abbe_number": 25, "onset_of_direct_absorption_at_1_per_μm_eV": 4.39, "onset_above_band_gap_eV": 0.19, "onset_of_direct_absorption_at_10_per_μm_eV": 4.77, "direct_absorption_at_589_nm_per_μm": 0, "efficiency_of_an_ideal_solar_cell_0.5_μm_thick_by_direct_absorption_percent": 0.0}, "ground_state": {"method": "r²SCAN", "program": "dft", "energy_above_hull_meV_per_atom": 0, "magnetic_order": "none"}, "notes_on_the_results": {"notes": ["Every transition is moved up by 0.79 eV, which makes the least direct gap 4.23 eV, as in HSE06. The band gap in HSE06 is 4.21 eV, and without phonons nothing is absorbed between the two.", "The transition across r²SCAN's least direct gap, at a point near k = (0.39, 0, 0), is forbidden or nearly so: its Kane energy 2|p|²/m is under 0.01 eV. The first transition at that point whose mean Kane energy is 1 eV or more lies 0.77 eV higher.", "Some polarisation reaches 1 per μm at 4.38 eV, and at 4.48 eV all of them do, a spread of 0.10 eV. By axis, it is first reached at 4.48 eV along a, 4.45 eV along b and 4.38 eV along c.", "Up to 11 eV, the mean ε₂, smoothed by 0.1 eV, has peaks of 6.4 at 6.5 eV and 3.8 at 8.9 eV.", "The onsets share the error of HSE06's gap. In our tests on crystals other than halides to which it gave 4 to 6 eV, HSE06 missed 14 measured band gaps by 0.4 eV on average, nearly always too narrow, and 28 edges of absorption by as much, either way."]}, "run_times": {"this_property": ["HSE06 single point with band energies (72 atoms, 6 k-points, bands at 8 k-points): 77 s on 32 vCPUs (Intel Xeon).", "r²SCAN single point with independent-particle optics (72 atoms, 18 k-points, 490 bands, k·p interpolation between the k-points): 2.6 min on 16 vCPUs (Intel Xeon).", "r²SCAN single point with independent-particle optics (72 atoms, 18 k-points, 1 k-point for the optics, 113 empty bands): 69 s on 16 vCPUs (Intel Xeon).", "Together these used 1.7 vCPU-hours."]}}